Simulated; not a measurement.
{"formula": "Sr4Al6MoO16", "space_group": "I-4m2", "property": "Raman spectrum", "method": {"name": "harmonic modes at Γ, from force constants, Born charges and Raman tensors by perturbation theory in r²SCAN, with Placzek's formula for a powder's areas at 532 nm and 300 K, off resonance", "program": "The DFT code, with our own scripts for the modes, their symmetries and their areas", "known_error": "In our tests on 40 insulators, half of 110 measured Raman lines were met within 1.4%, and nine in ten within 7%; none of those crystals had an imaginary mode at Γ."}, "notes": ["Strongest means of largest area. Widths aren't calculated, and a narrow line may stand taller.", "Only a few kinds of bond are examined in naming a mode's motion, so it may also stretch others.", "Polar modes are given at their transverse frequencies, with only the Raman area that is scattered within about 15 cm⁻¹ of those. Their longitudinal and oblique waves scatter at other frequencies, and are left out of the lines, the total and the shares.", "Stability away from Γ wasn't calculated.", "The remaining notes are on the crystal's structure and ground state.", "In a wide-gap oxide of Ti, V, Nb, Ta, Mo or W, the gap in r²SCAN is typically 0 to 15% below the measured edge of absorption, by our tests."], "caution": "Some of these results are doubtful; see the notes after them.", "values": {"lines_allowed_by_symmetry": 50, "strongest_line_cm-1": null, "strongest_line_percent_of_area": null, "strongest_line_efficiency_1e-9_per_cm_per_sr": null, "total_efficiency_1e-9_per_cm_per_sr": null, "lines": [{"frequency_cm-1": 51, "symmetry": "E", "area_percent_of_strongest": null, "kinetic_energy_and_motion": "O 56%, Sr 26%, Mo 18%"}, {"frequency_cm-1": 73, "symmetry": "B2", "area_percent_of_strongest": null, "kinetic_energy_and_motion": "Sr 89%"}, {"frequency_cm-1": 75, "symmetry": "E", "area_percent_of_strongest": null, "kinetic_energy_and_motion": "Sr 42%, Mo 23%, O 23%"}, {"frequency_cm-1": 86, "symmetry": "E", "area_percent_of_strongest": null, "kinetic_energy_and_motion": "O 61%, Sr 32%"}, {"frequency_cm-1": 90, "symmetry": "B2", "area_percent_of_strongest": null, "kinetic_energy_and_motion": "Mo 46%, O 36%"}, {"frequency_cm-1": 127, "symmetry": "E", "area_percent_of_strongest": null, "kinetic_energy_and_motion": "O 64%, Al 21%"}, {"frequency_cm-1": 130, "symmetry": "B1", "area_percent_of_strongest": null, "kinetic_energy_and_motion": "Sr 67%, O 29%"}, {"frequency_cm-1": 135, "symmetry": "B1", "area_percent_of_strongest": null, "kinetic_energy_and_motion": "O 60%, Sr 33%"}, {"frequency_cm-1": 144, "symmetry": "E", "area_percent_of_strongest": null, "kinetic_energy_and_motion": "Sr 85%"}, {"frequency_cm-1": 151, "symmetry": "A1", "area_percent_of_strongest": null, "kinetic_energy_and_motion": "Sr 91%"}, {"frequency_cm-1": 155, "symmetry": "B2", "area_percent_of_strongest": null, "kinetic_energy_and_motion": "Sr 58%, O 25%, Al 17%"}, {"frequency_cm-1": 156, "symmetry": "E", "area_percent_of_strongest": null, "kinetic_energy_and_motion": "O 84%"}, {"frequency_cm-1": 173, "symmetry": "E", "area_percent_of_strongest": null, "kinetic_energy_and_motion": "Sr 42%, O 39%, Al 19%"}, {"frequency_cm-1": 186, "symmetry": "B2", "area_percent_of_strongest": null, "kinetic_energy_and_motion": "Al 77%, O 23%"}, {"frequency_cm-1": 231, "symmetry": "E", "area_percent_of_strongest": null, "kinetic_energy_and_motion": "O 79%"}, {"frequency_cm-1": 243, "symmetry": "A1", "area_percent_of_strongest": null, "kinetic_energy_and_motion": "O 80%"}, {"frequency_cm-1": 298, "symmetry": "E", "area_percent_of_strongest": null, "kinetic_energy_and_motion": "O 99%"}, {"frequency_cm-1": 302, "symmetry": "B2", "area_percent_of_strongest": null, "kinetic_energy_and_motion": "O 97%"}, {"frequency_cm-1": 307, "symmetry": "B1", "area_percent_of_strongest": null, "kinetic_energy_and_motion": "O 100%"}, {"frequency_cm-1": 307, "symmetry": "A1", "area_percent_of_strongest": null, "kinetic_energy_and_motion": "O 100%"}, {"frequency_cm-1": 325, "symmetry": "E", "area_percent_of_strongest": null, "kinetic_energy_and_motion": "O 81%, Mo 19%"}, {"frequency_cm-1": 326, "symmetry": "B2", "area_percent_of_strongest": null, "kinetic_energy_and_motion": "O 82%, Mo 18%"}, {"frequency_cm-1": 339, "symmetry": "B1", "area_percent_of_strongest": null, "kinetic_energy_and_motion": "O 100%"}, {"frequency_cm-1": 374, "symmetry": "E", "area_percent_of_strongest": null, "kinetic_energy_and_motion": "O 59%, Al 40%"}, {"frequency_cm-1": 375, "symmetry": "A1", "area_percent_of_strongest": null, "kinetic_energy_and_motion": "O 100%"}, {"frequency_cm-1": 378, "symmetry": "B2", "area_percent_of_strongest": null, "kinetic_energy_and_motion": "O 57%, Al 43%"}, {"frequency_cm-1": 379, "symmetry": "E", "area_percent_of_strongest": null, "kinetic_energy_and_motion": "Al 50%, O 50%"}, {"frequency_cm-1": 384, "symmetry": "B1", "area_percent_of_strongest": null, "kinetic_energy_and_motion": "O 92%"}, {"frequency_cm-1": 387, "symmetry": "E", "area_percent_of_strongest": null, "kinetic_energy_and_motion": "O 88%"}, {"frequency_cm-1": 405, "symmetry": "A1", "area_percent_of_strongest": null, "kinetic_energy_and_motion": "O 96%"}, {"frequency_cm-1": 408, "symmetry": "B2", "area_percent_of_strongest": null, "kinetic_energy_and_motion": "O 96%"}, {"frequency_cm-1": 479, "symmetry": "A1", "area_percent_of_strongest": null, "kinetic_energy_and_motion": "Al 87%"}, {"frequency_cm-1": 483, "symmetry": "B2", "area_percent_of_strongest": null, "kinetic_energy_and_motion": "Al 87%"}, {"frequency_cm-1": 511, "symmetry": "E", "area_percent_of_strongest": null, "kinetic_energy_and_motion": "Al 65%, O 35%"}, {"frequency_cm-1": 515, "symmetry": "A1", "area_percent_of_strongest": null, "kinetic_energy_and_motion": "Al 64%, O 36%"}, {"frequency_cm-1": 608, "symmetry": "E", "area_percent_of_strongest": null, "kinetic_energy_and_motion": "Al 83%, O 16%"}, {"frequency_cm-1": 620, "symmetry": "B2", "area_percent_of_strongest": null, "kinetic_energy_and_motion": "Al 84%, O 15%; stretches Al–O"}, {"frequency_cm-1": 676, "symmetry": "B1", "area_percent_of_strongest": null, "kinetic_energy_and_motion": "Al 81%, O 19%; stretches Al–O"}, {"frequency_cm-1": 678, "symmetry": "E", "area_percent_of_strongest": null, "kinetic_energy_and_motion": "Al 81%, O 19%; stretches Al–O"}, {"frequency_cm-1": 826, "symmetry": "B2", "area_percent_of_strongest": null, "kinetic_energy_and_motion": "O 79%, Mo 21%; stretches Mo–O"}, {"frequency_cm-1": 836, "symmetry": "E", "area_percent_of_strongest": null, "kinetic_energy_and_motion": "O 78%, Mo 20%; stretches Mo–O"}, {"frequency_cm-1": 845, "symmetry": "B2", "area_percent_of_strongest": null, "kinetic_energy_and_motion": "O 77%, Al 23%; stretches Al–O"}, {"frequency_cm-1": 890, "symmetry": "E", "area_percent_of_strongest": null, "kinetic_energy_and_motion": "O 75%, Al 25%; stretches Al–O"}, {"frequency_cm-1": 898, "symmetry": "A1", "area_percent_of_strongest": null, "kinetic_energy_and_motion": "O 100%; stretches Mo–O"}, {"frequency_cm-1": 903, "symmetry": "B2", "area_percent_of_strongest": null, "kinetic_energy_and_motion": "O 77%, Al 23%; stretches Al–O"}, {"frequency_cm-1": 933, "symmetry": "E", "area_percent_of_strongest": null, "kinetic_energy_and_motion": "O 75%, Al 25%; stretches Al–O"}, {"frequency_cm-1": 945, "symmetry": "A1", "area_percent_of_strongest": null, "kinetic_energy_and_motion": "O 89%; stretches Al–O"}, {"frequency_cm-1": 955, "symmetry": "B2", "area_percent_of_strongest": null, "kinetic_energy_and_motion": "O 88%; stretches Al–O"}, {"frequency_cm-1": 978, "symmetry": "E", "area_percent_of_strongest": null, "kinetic_energy_and_motion": "O 80%, Al 20%; stretches Al–O"}, {"frequency_cm-1": 984, "symmetry": "A1", "area_percent_of_strongest": null, "kinetic_energy_and_motion": "O 81%, Al 19%; stretches Al–O"}], "optical_modes_by_where_symmetry_allows_them": {"Raman": "10A1 + 6B1", "Raman and infrared": "14B2 + 20E", "neither Raman nor infrared": "8A2"}, "mean_electronic_permittivity": 2.65}, "structure": {"cell": {"a": 9.409, "c": 9.595}, "sites": [["Sr", "8g", 0.2416, 0.2416, 0], ["Al", "2a", 0, 0, 0], ["Al", "2b", 0, 0, 0.5], ["Al", "8i", 0.2481, 0, 0.254], ["Mo", "2c", 0, 0.5, 0.25], ["O", "8h", 0.3388, 0.8388, 0.25], ["O", "8i", 0.1536, 0, 0.0988], ["O", "8i", 0.1641, 0, 0.4155], ["O", "8i", 0.347, 0, 0.858]], "relaxed_in": "r²SCAN", "starting_structure": "a calculated one from the Materials Project"}, "ground_state": {"method": "r²SCAN", "program": "dft", "energy_above_hull_meV_per_atom": 9, "magnetic_order": "none"}, "notes_on_the_results": {"notes": ["By the unsettled areas, the line of largest area, at 898 cm⁻¹ and of symmetry A1, has an efficiency of 50.1 × 10⁻⁹ per cm and steradian, and 33% of the area of all the transverse lines. Together, they have 153 × 10⁻⁹ per cm and steradian.", "No strongest line or area counts as a value, since the structure is unstable as calculated.", "In the vibration at 898 cm⁻¹, with the largest move of an atom taken as 0.1 Å, the first-order changes of length include +0.10 Å for Mo–O (1.77 Å long) and −0.06 to 0.00 Å for Sr–O (2.60 to 2.83 Å long, and changing most at 2.83).", "For the three strongest lines by the unsettled areas, the sites with at least 15% of the kinetic energy are: O4 (100%) in the A1 line at 898 cm⁻¹; O4 (92%) in the B1 line at 307 cm⁻¹; O4 (52%), Sr (26%) and Mo (18%) in the E line at 51 cm⁻¹. An element's sites are numbered in the structure's order.", "An imaginary frequency means that in r²SCAN the crystal would distort along that vibration. Moving the atoms along the vibration at 43i cm⁻¹ would lower the space group to I-4.", "An imaginary mode, A2 at 43i cm⁻¹, isn't Raman-active, and so isn't among the lines."]}, "run_times": {"this_property": ["r²SCAN DFPT Γ-point phonons, permittivity and Born charges with their ground state (27 atoms, 3×3×3 k-mesh, further k-points of its own for the field's response): 11 min on 4 vCPUs (AMD EPYC 7R32).", "r²SCAN DFPT Raman tensors and χ⁽²⁾ with their ground state (27 atoms, 2×2×2 k-mesh, 3×3×3 k-mesh for the density and further k-points of its own for the field's response): 57 s on 16 vCPUs (AMD EPYC).", "Together these used 59 vCPU-minutes."]}}